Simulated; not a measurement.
{"formula": "Li4NH", "space_group": "I4_1/a", "property": "electric field gradients and quadrupole couplings", "method": {"name": "r²SCAN", "program": "dft", "known_error": "In our tests on 74 crystals, 83 quadrupole couplings of various elements lay typically 10% from the measured ones, and within 25% four times in five, though small ones can be far off."}, "notes": ["The gradients are for atoms at rest. Vzz is the tensor's principal value of largest size. A coupling is the size of eQVzz/h, for the isotope's tabulated quadrupole moment Q (Stone, IAEA, INDC(NDS)-0833, 2021).", "Our tests had no ²H, and no ¹⁴N in a molecule. Where water or a CH₃, NH₃ or NH₄ group turns, a measured coupling is an average, and can be far smaller.", "The remaining notes are on the crystal's structure and ground state.", "The gap in r²SCAN is typically 20 to 30% too narrow, by our tests."], "caution": "Some of these results are doubtful; see the notes after them.", "values": {"sites": {"Li": {"Vzz_1e21_V_per_m2": -0.42, "asymmetry": 0.84, "isotope": "7Li", "quadrupole_coupling_size_MHz": 0.41, "highest_NQR_line_MHz": 0.228}, "N": {"Vzz_1e21_V_per_m2": -0.98, "asymmetry": 0.0, "Vzz_axis": "along c", "isotope": "14N", "quadrupole_coupling_size_MHz": 0.482, "highest_NQR_line_MHz": 0.361}, "H": {"Vzz_1e21_V_per_m2": -0.106, "asymmetry": 0.0, "isotope": "2H", "quadrupole_coupling_size_MHz": 0.0073, "highest_NQR_line_MHz": 0.0055}}}, "structure": {"origin_choice": 2, "cell": {"a": 4.831, "c": 9.832}, "sites": [["Li", "16f", 0.1922, 0.0441, 0.2824], ["N", "4a", 0, 0.25, 0.125], ["H", "4b", 0, 0.25, 0.625]], "relaxed_in": "r²SCAN", "starting_structure": "a measured one from the Crystallography Open Database"}, "ground_state": {"method": "r²SCAN", "program": "dft", "energy_above_hull_meV_per_atom": 0, "magnetic_order": "none"}, "notes_on_the_results": {"notes": ["By Löwdin's projections, N's p orbital along the axis of Vzz holds 1.69 electrons, and the two across it 1.66 each on average. These counts move charge from anions to cations, so they compare only between sites with like neighbours, and to about 0.03 electron. In our tests an imbalance of under 0.2 electron followed the gradient poorly.", "Where the asymmetry is near 1, Vzz's sign and axis say little."]}, "run_times": {"this_property": ["r²SCAN single point with electric field gradients (12 atoms, 432 k-points): 5 s on 4 vCPUs (AMD EPYC).", "r²SCAN single point (12 atoms, 432 k-points): 7 s on 4 vCPUs (AMD EPYC).", "Together these used 48 vCPU-seconds."]}}